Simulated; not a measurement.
{"formula": "Pd2Ag2AuIn2", "space_group": "C2/m", "property": "electric field gradients and quadrupole couplings", "method": {"name": "r²SCAN", "program": "our DFT code", "known_error": "These runs use's own PAW data, which differ from the ground state's."}, "notes": ["The gradients are for atoms at rest. Vzz is the tensor's principal value of largest size. A coupling is the size of eQVzz/h, for the isotope's tabulated quadrupole moment Q (Stone, IAEA, INDC(NDS)-0833, 2021).", "Spin–orbit coupling is left out, which can move the gradients at and beside Au and In. In our tests it moved some heavy elements' by next to nothing, and Bi's in Bi₂Se₃ by over half."], "caution": "Some of these results are doubtful; see the notes after them.", "structure": {"cell": {"a": 9.284, "b": 4.164, "c": 6.475, "beta": 96.63}, "sites": [["Pd", "4i", 0.1382, 0, 0.423], ["Ag", "4i", 0.4264, 0, 0.2927], ["Au", "2a", 0, 0, 0], ["In", "4i", 0.2852, 0, 0.8165]], "relaxed_in": "r²SCAN", "starting_structure": "a calculated one from the Alexandria database"}, "values": {"sites": {"Pd": {"Vzz_1e21_V_per_m2": -3.23, "asymmetry": 0.32, "isotope": "105Pd", "quadrupole_coupling_size_MHz": 51.6, "highest_NQR_line_MHz": 15.2}, "Ag": {"Vzz_1e21_V_per_m2": 2.86, "asymmetry": 0.38}, "Au": {"Vzz_1e21_V_per_m2": -16.3, "asymmetry": 0.19, "Vzz_axis": "towards a neighbouring Pd", "isotope": "197Au", "quadrupole_coupling_size_MHz": 215, "highest_NQR_line_MHz": 108}, "In": {"Vzz_1e21_V_per_m2": 1.9, "asymmetry": 0.29, "isotope": "115In", "quadrupole_coupling_size_MHz": 35.4, "highest_NQR_line_MHz": 5.86}}}, "ground_state": {"method": "r²SCAN", "program": "our DFT code", "energy_above_hull_meV_per_atom": 93, "magnetic_order": "none"}, "notes_on_the_results": {"notes": ["By Löwdin's projections in our DFT code, Au's d orbitals hold 9.69 electrons, and dxy + dx²−y² − (dxz + dyz)/2 − dz² is −0.02, with z along the axis of Vzz. These counts move charge from anions to cations, so they compare only between sites with like neighbours, and to about 0.03 electron. A positive imbalance makes Vzz more positive, but uneven p orbitals, which aren't counted, often outweigh it.", "The gradient at Pd is what is left of large parts that cancel. In our repeats of gradients over 0.3 × 10²¹ V/m² that passed our other checks, our DFT code's and VASP's sizes differed by over a quarter at 3 of 36 sites of Pd.", "The gradient at Au is less sure than the known error says. Those of linear gold(I) were 11 to 38% too small, and those of square-planar gold(III) up to 1.9 mm/s off, most of all where the measured one is near zero.", "At Pd, Ag and In, a coarser mesh of k-points may change the gradient by up to a quarter, or by 0.04 × 10²¹ V/m² where it is small."]}, "run_times": {"this_property": ["Our DFT code, r²SCAN single point with electric field gradients (7 atoms, 3,200 k-points): 32 s on 16 vCPUs (Intel Xeon).", "Our DFT code, r²SCAN single point with electric field gradients on a coarser k-mesh as a check (7 atoms, 1,600 k-points): 2.1 min on 4 vCPUs (Intel Xeon).", "Our DFT code, r²SCAN single point (7 atoms, 768 k-points): 17 s on 16 vCPUs (AMD EPYC).", "Together these used 21 vCPU-minutes."]}}